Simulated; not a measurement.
{"formula": "La2GeTaN5", "space_group": "Cmc2_1", "property": "effective masses", "method": {"name": "r²SCAN without spin–orbit coupling or phonons, as the bare bands' conductivity masses, averaged over each edge's carriers at 300 K", "program": "The DFT code and BoltzTraP2 26.3.1", "known_error": "In our tests against HSE06 with spin–orbit coupling, r²SCAN's mean masses were 8% off for the electrons of 12 semiconductors and 13% off for the holes of nine, which were mostly too light."}, "notes": ["A carrier's mass is the harmonic mean over directions.", "The distance to the next band is the least at one k-point, among the states within 0.1 eV of the edge.", "Spin–orbit coupling on its heavy atoms can change the masses markedly.", "Coordinates of k are in the reciprocal axes of the conventional cell."], "values": {"electron_mass_mₑ": 0.49, "electron_masses_by_direction_mₑ": {"along a": 0.27, "along c": 0.68, "along b": 0.99}, "electron_density_of_states_mass_mₑ": 0.55, "effective_density_of_conduction_states_at_300_K_per_cm3": 1e+19, "conduction_bottom_at": "zone-boundary point k = (0, 1, 0)", "distance_to_the_next_conduction_band_eV": 0.93, "hole_mass_mₑ": 1.5, "hole_masses_by_direction_mₑ": {"along b": 0.84, "along a": 2.6, "along c": 2.6}, "hole_density_of_states_mass_mₑ": 3.0, "effective_density_of_valence_states_at_300_K_per_cm3": 1.3e+20, "valence_top_at": "near k = (0.09, 0, 0)", "distance_to_the_next_valence_band_eV": 0.0}, "structure": {"cell": {"a": 3.255, "b": 14.723, "c": 10.397}, "sites": [["La", "4a", 0, 0.1121, 0], ["La", "4a", 0, 0.1264, 0.3805], ["Ge", "4a", 0, 0.4472, 0.2376], ["Ta", "4a", 0, 0.2171, 0.6685], ["N", "4a", 0, 0.0473, 0.6441], ["N", "4a", 0, 0.2876, 0.0399], ["N", "4a", 0, 0.3199, 0.2997], ["N", "4a", 0, 0.3443, 0.6858], ["N", "4a", 0, 0.499, 0.8962]], "relaxed_in": "r²SCAN", "starting_structure": "a calculated one from the Alexandria database"}, "ground_state": {"method": "r²SCAN", "program": "dft", "energy_above_hull_meV_per_atom": 74, "magnetic_order": "none"}, "notes_on_the_results": {"notes": ["The remaining notes are on the crystal's structure and ground state.", "At its size, the gap in r²SCAN is typically 20 to 40% too narrow, by our tests, and can be under half the real one."]}, "run_times": {"this_property": ["r²SCAN single point with band energies, 6 runs (18 atoms, 120 k-points): from 17 s (bands at 54 k-points) to 43 s (bands at 320 k-points) on 16 vCPUs (AMD EPYC), summing to 3.0 min.", "BoltzTraP2, band interpolation and Boltzmann transport (18 atoms, 6 bands, 701 irreducible k-points): 27 s on 4 vCPUs (AMD EPYC).", "Together these used 50 vCPU-minutes."]}}